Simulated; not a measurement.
{"formula": "Ta6S", "space_group": "C2/c", "property": "orbital make-up of the electronic states", "method": {"name": "r²SCAN, with Löwdin's projections of the states", "program": "our DFT code", "known_error": "In our tests on 61 crystals, our DFT code and VASP agreed within 0.05 eV on a centre and 1 point on a share nine times in ten, but another choice of orbitals often changes a share by 10 to 60% of itself, and typically moves a centre by 0.1 eV, or by 0.3 for an early metal's d and 0.7 for a metal's p."}, "notes": ["Our DFT code projects the states on free atoms' orbitals, made orthogonal by Löwdin's method, and our own script averages over energy, so counts and shares are approximate.", "A shell's centre is the mean energy of the middle 80% of its filled states, over all its element's atoms, and its marks are the means around their 10% and 90% points. Its count includes its share of the bonds, so a formally empty shell has one too.", "Energies are from the Fermi level, and states are counted down to −17 eV. A shell may have gaps between its marks, so its centre is a mean and needn't be a level. Weight in a distant band can pull a mark far out, and the centre too.", "Densities of states are of both spins, and are converged to about 5%, except beside narrow peaks and in dips. Those at the Fermi level are averaged over about 0.1 eV, so beside a steep edge they take in its tail.", "The rest of the states lies in shells that aren't named, such as most elements' outer s, or in no orbital, as between the atoms. Most metals' empty p shells aren't projected on, so their neighbours' counts and shares take in part of that weight.", "These states are calculated without spin–orbit coupling, which would split Ta 5d."], "values": {"filled_shells": {"Ta 5d": {"electrons_per_atom": 4.0, "centre_eV": -2.15, "lower_mark_eV": -5.1, "upper_mark_eV": -0.6}, "S 3p": {"electrons_per_atom": 4.3, "centre_eV": -6.89, "lower_mark_eV": -7.9, "upper_mark_eV": -3.3}}, "states_at_the_fermi_level_per_eV_per_atom": 0.55, "mean_states_per_eV_per_atom_in_ranges_from_the_fermi_level": {"−1.5 to 0 eV": 0.89, "−0.3 to 0 eV": 0.63, "0 to 0.3 eV": 0.46, "0 to 1.5 eV": 0.62}, "shares_at_the_fermi_level_percent": {"Ta 5d": 86, "S 3p": 2, "the rest": 13}, "states_at_the_fermi_level_per_eV_per_atom_of_its_element": {"Ta 5d": 0.55, "S 3p": 0.067}}, "structure": {"cell": {"a": 14.2, "b": 5.275, "c": 14.835, "beta": 118.08}, "sites": [["Ta", "8f", 0.0363, 0.1476, 0.1742], ["Ta", "8f", 0.0631, 0.3369, 0.5943], ["Ta", "8f", 0.106, 0.319, 0.8174], ["Ta", "8f", 0.1609, 0.1595, 0.0459], ["Ta", "8f", 0.2111, 0.1478, 0.3969], ["Ta", "8f", 0.2477, 0.4076, 0.2518], ["S", "8f", 0.1089, 0.4138, 0.4565]], "relaxed_in": "r²SCAN", "starting_structure": "a measured one from the Crystallography Open Database"}, "ground_state": {"method": "r²SCAN", "program": "our DFT code", "energy_above_hull_meV_per_atom": 0, "magnetic_order": "none"}, "notes_on_the_results": {"notes": ["Within 1.5 eV of the Fermi level the density of states, per eV and atom and averaged over about 0.1 eV, is highest (1.27) at the lower end of that range. Within 1.5 eV of the Fermi level it is lowest (0.43) at +0.15 eV."]}, "run_times": {"this_property": ["Our DFT code, r²SCAN single point with density of states (28 atoms, 8×8×8 k-mesh, 14×14×14 k-mesh for the density of states): 7.0 min on 16 vCPUs (AMD EPYC)."]}}